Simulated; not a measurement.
{"material": "Y(0001) on B-ended ZrB₂(0001) (aluminium diboride structure)", "family": "metal films on borides", "design": {"metal": "Y(0001)", "substrate": "ZrB2(0001):B"}, "interface": "Y(0001) on B-ended ZrB₂(0001) (aluminium diboride structure)", "metal_structure": "hcp", "model": "A clean film on a clean face, at 0 K. It is strained to a common cell with at least six of its atoms to a layer, and never to a smaller one or a multiple of that, even where the two lattices match, so it usually meets the face at many different sites. The work of adhesion is the work to part them, or twice the metal's surface energy if that is less. The contact angle follows from it by the Young–Dupré equation.", "method": "r²SCAN+rVV10 with PAW at 450 eV, in the DFT code. The learned potential PET-MAD searched for the face's reconstruction and the film's placing, and DFT relaxed the lowest that it found, with the ceramic's lower half held and the film's outer layers rigid. There is no dipole correction. Each material's crystal and surface energy, and an insulator's band edges, were calculated once beforehand, and aren't among this design's timed runs.", "check_against_measurements": {"summary": "The work of adhesion was compared with published wetting, mostly read at second hand (Samsonov 1973, Passerone 2006 and 2007, and others). Nearly all is of liquid drops, whose works were divided by 0.78, the median ratio of the liquids' measured tensions to the calculated surface energies. On 18 pairs, changes were 1.21 J/m² off, against 1.36 for predicting none. All 18 were calculated to wet fully, though 13 were measured at over 90°, perhaps on oxidised faces. Each value is then twice the metal's surface energy, whatever the substrate. With one disputed pair, Cu on TiB₂, the method is no better than predicting no change. The height is unchecked. Those pairs are all on TiB₂, ZrB₂ and HfB₂, so the other borides are unchecked, as are films of Sb, Bi and compounds.", "properties": {"work of adhesion": {"bar": "missed, with an error in a change of 1.21 J/m² where at most 0.45 was allowed, and 55% of signs right where 80% were needed", "least_change_taken_as_resolved": "1.3 J/m²"}}}, "caution": "Some of these results are doubtful; see the notes after them.", "work_of_adhesion_J_per_m2": 2.42, "work_to_part_J_per_m2": 5.4, "work_to_part_before_sides_relax_J_per_m2": 6.29, "work_to_part_by_PET_MAD_J_per_m2": 4.56, "given_back_as_sides_relax_J_per_m2": {"film": 0.71, "ceramic": 0.19}, "contact_angle_degrees": 0, "metal_surface_energy_J_per_m2": 1.21, "ceramic_surface_energy_mean_of_both_faces_J_per_m2": 4.35, "first_layer_above_highest_ceramic_atom_angstrom": 1.88, "first_layer_to_nearest_ceramic_atom": {"Y–B": {"least_angstrom": 2.36, "mean_angstrom": 2.58, "film_atoms": 7, "film_atoms_near_the_least": 7, "near_means_within_angstrom": 0.35}, "Y–Zr": {"least_angstrom": 3.68, "mean_angstrom": 3.78, "film_atoms": 7, "film_atoms_near_the_least": 6, "near_means_within_angstrom": 0.35}}, "in_the_top_angstrom_of_a_cell_of_the_bare_face": "2 B", "area_angstrom2": 78.0, "film_principal_strains": [-0.0215, -0.0215], "angle_as_laid_between_film_shortest_in_plane_bond_and_face_shortest_repeat_degrees": 19.1, "k_mesh": [3, 3, 1], "structure_relaxed_by_PET_MAD": {"cell_angstrom": [[9.492, 0.0, 0.0], [4.746, 8.22, 0.0], [0.0, 0.0, 30.676]], "elements": ["B", "B", "B", "B", "B", "B", "B", "B", "B", "B", "B", "B", "B", "B", "B", "B", "B", "B", "Zr", "Zr", "Zr", "Zr", "Zr", "Zr", "Zr", "Zr", "Zr", "B", "B", "B", "B", "B", "B", "B", "B", "B", "B", "B", "B", "B", "B", "B", "B", "B", "B", "Zr", "Zr", "Zr", "Zr", "Zr", "Zr", "Zr", "Zr", "Zr", "B", "B", "B", "B", "B", "B", "B", "B", "B", "B", "B", "B", "B", "B", "B", "B", "B", "B", "Zr", "Zr", "Zr", "Zr", "Zr", "Zr", "Zr", "Zr", "Zr", "Y", "Y", "Y", "Y", "Y", "Y", "Y", "Y", "Y", "Y", "Y", "Y", "Y", "Y", "Y", "Y", "Y", "Y", "Y", "Y", "Y", "Y", "Y", "Y", "Y", "Y", "Y", "Y"], "positions_angstrom": [[4.743, 6.396, 14.362], [1.591, 0.911, 14.299], [3.168, 3.65, 14.361], [7.952, 6.418, 14.264], [4.751, 0.869, 14.265], [6.335, 3.659, 14.362], [11.036, 6.417, 14.263], [7.909, 0.914, 14.297], [9.496, 3.659, 14.296], [6.367, 7.336, 14.317], [3.168, 1.782, 14.315], [4.748, 4.569, 14.371], [9.495, 7.309, 14.023], [6.336, 1.782, 14.317], [7.954, 4.593, 14.316], [12.617, 7.331, 14.314], [9.495, 1.828, 14.319], [11.034, 4.587, 14.317], [4.747, 8.222, 12.528], [1.583, 2.74, 12.528], [3.165, 5.481, 12.548], [7.9, 8.228, 12.48], [4.749, 2.742, 12.548], [6.329, 5.482, 12.548], [11.087, 8.228, 12.479], [7.913, 2.742, 12.528], [9.493, 5.468, 12.479], [4.747, 6.391, 10.745], [1.578, 0.918, 10.734], [3.169, 3.656, 10.745], [7.907, 6.393, 10.732], [4.748, 0.92, 10.732], [6.326, 3.657, 10.745], [11.079, 6.392, 10.732], [7.916, 0.918, 10.734], [9.493, 3.648, 10.733], [6.323, 7.303, 10.739], [3.166, 1.834, 10.738], [4.747, 4.567, 10.749], [9.493, 7.307, 10.714], [6.328, 1.834, 10.738], [7.904, 4.564, 10.738], [12.662, 7.303, 10.738], [9.493, 1.827, 10.74], [11.082, 4.564, 10.739], [0.0, 0.0, 8.962], [1.582, 2.74, 8.962], [3.164, 5.48, 8.962], [3.164, 0.0, 8.962], [4.746, 2.74, 8.962], [6.328, 5.48, 8.962], [6.328, 0.0, 8.962], [7.91, 2.74, 8.962], [9.492, 5.48, 8.962], [4.746, 6.394, 7.189], [1.582, 0.914, 7.189], [3.164, 3.654, 7.189], [7.91, 6.394, 7.189], [4.746, 0.914, 7.189], [6.328, 3.654, 7.189], [11.074, 6.394, 7.189], [7.91, 0.914, 7.189], [9.492, 3.654, 7.189], [6.327, 7.307, 7.189], [3.163, 1.826, 7.189], [4.745, 4.566, 7.189], [9.491, 7.307, 7.189], [6.327, 1.826, 7.189], [7.909, 4.566, 7.189], [12.655, 7.307, 7.189], [9.491, 1.826, 7.189], [11.073, 4.566, 7.189], [9.492, 0.0, 5.5], [11.074, 2.74, 5.5], [12.655, 5.48, 5.5], [3.164, 0.0, 5.5], [4.746, 2.74, 5.5], [6.328, 5.48, 5.5], [6.328, 0.0, 5.5], [7.91, 2.74, 5.5], [9.492, 5.48, 5.5], [7.932, 2.757, 16.212], [12.517, 5.54, 16.212], [14.22, 8.23, 16.21], [15.941, 5.576, 16.215], [15.829, 10.94, 16.211], [18.983, 7.31, 16.351], [14.261, 2.593, 16.218], [14.231, 10.024, 19.558], [12.862, 3.005, 19.522], [13.58, 6.5, 19.516], [16.244, 4.13, 19.514], [16.926, 7.747, 19.296], [10.109, 5.277, 19.282], [20.402, 8.833, 19.298], [8.802, 3.767, 22.334], [12.192, 4.942, 22.334], [12.87, 8.465, 22.334], [15.582, 6.116, 22.334], [16.26, 9.639, 22.334], [18.972, 7.29, 22.334], [14.904, 2.593, 22.334], [14.226, 10.03, 25.176], [12.87, 2.984, 25.176], [13.548, 6.507, 25.176], [16.26, 4.159, 25.176], [16.938, 7.682, 25.176], [10.158, 5.333, 25.176], [20.328, 8.856, 25.176]]}, "structure_relaxed_by_DFT": {"cell_angstrom": [[9.492, 0.0, 0.0], [4.746, 8.22, 0.0], [0.0, 0.0, 30.676]], "elements": ["B", "B", "B", "B", "B", "B", "B", "B", "B", "B", "B", "B", "B", "B", "B", "B", "B", "B", "Zr", "Zr", "Zr", "Zr", "Zr", "Zr", "Zr", "Zr", "Zr", "B", "B", "B", "B", "B", "B", "B", "B", "B", "B", "B", "B", "B", "B", "B", "B", "B", "B", "Zr", "Zr", "Zr", "Zr", "Zr", "Zr", "Zr", "Zr", "Zr", "B", "B", "B", "B", "B", "B", "B", "B", "B", "B", "B", "B", "B", "B", "B", "B", "B", "B", "Zr", "Zr", "Zr", "Zr", "Zr", "Zr", "Zr", "Zr", "Zr", "Y", "Y", "Y", "Y", "Y", "Y", "Y", "Y", "Y", "Y", "Y", "Y", "Y", "Y", "Y", "Y", "Y", "Y", "Y", "Y", "Y", "Y", "Y", "Y", "Y", "Y", "Y", "Y"], "positions_angstrom": [[4.74, 6.4, 14.34], [1.586, 0.913, 14.261], [3.161, 3.645, 14.34], [7.936, 6.406, 14.255], [4.744, 0.884, 14.255], [6.336, 3.655, 14.34], [11.049, 6.41, 14.255], [7.905, 0.909, 14.263], [9.49, 3.66, 14.263], [6.354, 7.323, 14.287], [3.164, 1.794, 14.288], [4.746, 4.567, 14.357], [9.492, 7.307, 14.06], [6.329, 1.796, 14.286], [7.938, 4.582, 14.288], [12.628, 7.323, 14.288], [9.491, 1.826, 14.282], [11.048, 4.581, 14.285], [4.745, 8.216, 12.52], [1.585, 2.741, 12.52], [3.164, 5.48, 12.533], [7.9, 8.224, 12.485], [4.746, 2.74, 12.533], [6.328, 5.48, 12.533], [11.082, 8.226, 12.485], [7.907, 2.742, 12.52], [9.493, 5.469, 12.485], [4.746, 6.389, 10.747], [1.579, 0.915, 10.736], [3.167, 3.655, 10.747], [7.908, 6.392, 10.736], [4.746, 0.916, 10.736], [6.324, 3.655, 10.747], [11.076, 6.392, 10.735], [7.912, 0.914, 10.736], [9.491, 3.65, 10.736], [6.325, 7.305, 10.739], [3.164, 1.83, 10.739], [4.746, 4.567, 10.75], [9.492, 7.307, 10.724], [6.328, 1.83, 10.739], [7.906, 4.565, 10.739], [12.659, 7.305, 10.739], [9.492, 1.827, 10.742], [11.077, 4.565, 10.739], [0.0, 0.0, 8.962], [1.582, 2.74, 8.962], [3.164, 5.48, 8.962], [3.164, 0.0, 8.962], [4.746, 2.74, 8.962], [6.328, 5.48, 8.962], [6.328, 0.0, 8.962], [7.91, 2.74, 8.962], [9.492, 5.48, 8.962], [4.746, 6.394, 7.189], [1.582, 0.914, 7.189], [3.164, 3.654, 7.189], [7.91, 6.394, 7.189], [4.746, 0.914, 7.189], [6.328, 3.654, 7.189], [11.074, 6.394, 7.189], [7.91, 0.914, 7.189], [9.492, 3.654, 7.189], [6.327, 7.307, 7.189], [3.163, 1.826, 7.189], [4.745, 4.566, 7.189], [9.491, 7.307, 7.189], [6.327, 1.826, 7.189], [7.909, 4.566, 7.189], [12.655, 7.307, 7.189], [9.491, 1.826, 7.189], [11.073, 4.566, 7.189], [9.492, 0.0, 5.5], [11.074, 2.74, 5.5], [12.655, 5.48, 5.5], [3.164, 0.0, 5.5], [4.746, 2.74, 5.5], [6.328, 5.48, 5.5], [6.328, 0.0, 5.5], [7.91, 2.74, 5.5], [9.492, 5.48, 5.5], [7.915, 2.725, 16.196], [12.553, 5.518, 16.221], [14.246, 8.231, 16.195], [15.905, 5.548, 16.222], [15.804, 10.96, 16.195], [18.982, 7.308, 16.417], [14.255, 2.634, 16.223], [14.231, 10.033, 19.533], [12.868, 3.015, 19.468], [13.578, 6.498, 19.468], [16.241, 4.144, 19.468], [16.922, 7.784, 19.303], [10.085, 5.27, 19.3], [20.431, 8.828, 19.304], [8.804, 3.768, 22.298], [12.194, 4.943, 22.298], [12.872, 8.466, 22.298], [15.584, 6.117, 22.298], [16.262, 9.64, 22.298], [18.974, 7.291, 22.298], [14.906, 2.594, 22.298], [14.228, 10.031, 25.14], [12.872, 2.986, 25.14], [13.55, 6.508, 25.14], [16.262, 4.16, 25.14], [16.94, 7.683, 25.14], [10.16, 5.334, 25.14], [20.33, 8.857, 25.14]]}, "work_of_adhesion_is_capped": "The calculated work to part is larger than the metal's own work of cohesion, so the work of adhesion is the latter. The work to part is the interface's, and a margin of under about 0.1 J/m² doesn't settle which would break first.", "notes_on_the_results": {"warnings": ["The first layer's atoms have moved sideways against one another by 1.0 Å in rms, so that layer has turned or rearranged under the rest of the film, and the results are for that structure. In PET-MAD this placing takes 4.56 J/m² to part, against a median of 4.55 for all 16."]}, "run_times": ["search of a film's placings with PET-MAD (109 atoms): 54 s on 16 vCPUs (Intel Xeon).", "r²SCAN+rVV10 relaxation of a slab, 5 runs (28 to 109 atoms): 16 to 757 s each on 16 vCPUs (AMD EPYC, Intel Xeon)."]}